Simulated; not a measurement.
{"formula": "Pr4(SeO3)2(SeO4)F6", "space_group": "C2/c", "property": "orbital make-up of the electronic states", "method": {"name": "r²SCAN, with Löwdin's projections of the states", "program": "our DFT code", "known_error": "In our tests on 61 crystals, our DFT code and VASP agreed within 0.05 eV on a centre and 1 point on a share nine times in ten, but another choice of orbitals often changes a share by 10 to 60% of itself, and typically moves a centre by 0.1 eV, or by 0.3 for an early metal's d and 0.7 for a metal's p."}, "notes": ["Our DFT code projects the states on free atoms' orbitals, made orthogonal by Löwdin's method, and our own script averages over energy, so counts and shares are approximate.", "A shell's centre is the mean energy of the middle 80% of its filled states, over all its element's atoms, and its marks are the means around their 10% and 90% points. Its count includes its share of the bonds, so a formally empty shell has one too.", "What a shell has below the lowest energy that is counted, as in the 2s bands of N, O and F, is left out, so its count can be short.", "Energies are from the valence-band top, and states are counted down to −12 eV. A shell may have gaps between its marks, so its centre is a mean and needn't be a level. Weight in a distant band can pull a mark far out, and the centre too.", "The shares of the highest filled and the lowest empty state are means over any states that are degenerate with them. Those within 0.3 eV can differ, since a flatter band nearby can outweigh that state.", "The d shell of Pr is wide enough to take in part of the neighbours' states, so its weight in the filled states can be too high.", "These states are calculated without spin–orbit coupling, which would split Se 4p.", "The remaining notes are on the crystal's structure and ground state.", "Pr is calculated as trivalent, with its 4f electrons held in the core, so their moment and levels are left out. Its PAW file is pslibrary's, regenerated with an added f projector that was set by agreement with VASP.", "Pr's filled 4f level can really lie above the anions' bands, and narrow the gap greatly.", "The gap in r²SCAN is usually too narrow, unless a real 4f level lies inside it."], "caution": "Some of these results are doubtful; see the notes after them.", "structure": {"cell": {"a": 22.363, "b": 7.135, "c": 8.403, "beta": 99.64}, "sites": [["Pr", "8f", 0.1295, 0.0823, 0.0276], ["Pr", "8f", 0.2126, 0.4326, 0.6676], ["Se", "4e", 0, 0.8944, 0.25], ["Se", "8f", 0.0929, 0.4245, 0.3588], ["O", "8f", 0.0203, 0.224, 0.9176], ["O", "8f", 0.0607, 0.0241, 0.2412], ["O", "8f", 0.1182, 0.3582, 0.1893], ["O", "8f", 0.1263, 0.2684, 0.5024], ["O", "8f", 0.1445, 0.3945, 0.8961], ["F", "8f", 0.1789, 0.0321, 0.7961], ["F", "8f", 0.2242, 0.2403, 0.1294], ["F", "8f", 0.2445, 0.1048, 0.5812]], "relaxed_in": "r²SCAN", "starting_structure": "a measured one from the Crystallography Open Database"}, "values": {"filled_shells": {"Pr 5d": {"electrons_per_atom": 1.0, "centre_eV": -3.42, "lower_mark_eV": -5.4, "upper_mark_eV": -1.1}, "Se 4p": {"electrons_per_atom": 1.9, "centre_eV": -4.63, "lower_mark_eV": -5.8, "upper_mark_eV": -1.3}, "O 2p": {"electrons_per_atom": 4.8, "centre_eV": -2.22, "lower_mark_eV": -5.6, "upper_mark_eV": -0.5}, "F 2p": {"electrons_per_atom": 5.5, "centre_eV": -3.11, "lower_mark_eV": -4.3, "upper_mark_eV": -2.0}}, "shares_within_0.3_eV_of_the_valence_band_top_percent": {"O 2p": 70, "Se 4p": 12, "F 2p": 4, "Pr 5d": 3, "the rest": 11}, "shares_within_0.3_eV_of_the_conduction_band_bottom_percent": {"O 2p": 32, "Se 4p": 19, "Pr 5d": 9, "F 2p": 1, "the rest": 40}, "shares_of_the_highest_filled_state_percent": {"O 2p": 68, "Se 4p": 12, "F 2p": 6, "Pr 5d": 1, "the rest": 13}, "shares_of_the_lowest_empty_state_percent": {"O 2p": 29, "Se 4p": 23, "Pr 5d": 8, "F 2p": 1, "the rest": 39}}, "ground_state": {"method": "r²SCAN", "program": "our DFT code", "energy_above_hull_meV_per_atom": 0, "magnetic_order_without_4f_moments": "none"}, "notes_on_the_results": {"notes": ["The rest of the states lies in shells that aren't named, such as most elements' outer s, or in no orbital, as between the atoms. At the conduction-band bottom it is so large that the named shells are a poor description. Most metals' empty p shells aren't projected on, so their neighbours' counts and shares take in part of that weight."]}, "run_times": {"this_property": ["Our DFT code, r²SCAN single point with density of states (46 atoms, 48 k-points, 448-point k-mesh for the density of states): 4.1 min on 16 vCPUs (AMD EPYC)."]}}